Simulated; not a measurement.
{"formula": "BaNiCuSi", "space_group": "P-6m2", "property": "optical response and colour of a metal", "method": {"name": "r²SCAN", "program": "dft", "known_error": "In our tests on 21 metals, its reflectance near 633 nm missed the measured one by 4 percentage points in the median, but by 19 to 28 in copper, TiN and AuAl₂, and in an earlier test by 38 in VN."}, "notes": ["The spectrum is that of independent particles, without local fields or spin–orbit coupling. The free electrons' damping isn't calculated, but taken as 0.1 eV. The transitions between bands are smeared by 0.1 eV, and their lifetimes, which would smooth peaks and dips, are left out.", "A reflectance is a flat surface's at normal incidence, and the colour is that of its mirror reflection in daylight. They and ε are means over polarisations. The film is free-standing and has that mean ε, and the sunlight is AM1.5G. The sphere is far smaller than the wavelength, and a value for a range is a mean over photon energy. The dip is the lowest clear local minimum from 390 to 750 nm, and its place is only rough.", "r²SCAN puts the filled d bands of Cu too high, so any transitions from them begin too low, in a true metal by some tenths of an eV.", "The lowest plasmon is taken as the first energy at which ε₁ rises through zero with an ε₂ under 2, or under 5 if that zero is sharp. The strongest peak of energy loss can lie far higher. Over 8 eV ε₁ often grazes zero, so the plasmon can be many eV wide, and another zero could have counted. Its energy hasn't been tested against measurement."], "values": {"unscreened_plasma_energy_of_free_electrons_eV": 4.69, "least_unscreened_plasma_energy_over_polarisations_eV": 1.64, "polarisation_of_plasmon_and_onset": "across c", "lowest_plasmon_eV": 11.09, "interband_onset_eV": null, "reflectance_percent": {"450 nm": 39, "550 nm": 48, "633 nm": 53, "650 nm": 54}, "permittivity_at_633_nm": {"ε1": -2.7, "ε2": 9.7}, "dip_in_reflectance": {"wavelength_nm": 410, "reflectance_percent": 29}, "interband_ε2": {"0.5 eV": 27, "0.75 eV": 22, "1 eV": 19, "1.25 eV": 16, "1.5 eV": 12, "2 eV": 9.3, "3 eV": 5.5, "5 eV": 4.8}, "plasmonic_quality_−ε1/ε2_at_633_nm": 0.28, "colour_CIELAB": {"L*": 76, "a*": -2, "b*": 11, "C*": 11}, "sunlight_absorbed_by_an_opaque_piece_percent": 44, "daylight_through_a_10_nm_film_percent": 44, "width_of_hyperbolic_range_eV": 0.09, "absorption_of_a_small_sphere_in_water_um2_per_um3": {"400 to 700 nm": 30, "700 to 1350 nm": 6.1}, "mean_interband_ε2_from_800_to_2500_nm": 19}, "structure": {"cell": {"a": 4.097, "c": 11.249}, "sites": [["Ba", "1a", 0, 0, 0], ["Ba", "1d", "1/3", "2/3", 0.5], ["Ni", "2g", 0, 0, 0.2754], ["Cu", "2h", "1/3", "2/3", 0.2187], ["Si", "2i", "2/3", "1/3", 0.2565]], "relaxed_in": "r²SCAN", "starting_structure": "a calculated one from the Open Quantum Materials Database"}, "ground_state": {"method": "r²SCAN", "program": "dft", "energy_above_hull_meV_per_atom": 38, "magnetic_order": "none"}, "notes_on_the_results": {"notes": ["The free electrons' plasma energy is 4.69 eV (5.6 across c and 1.6 along c). The plasmon is given for light polarised across c, where the crystal conducts best. That polarisation's ε₁ first rises through zero at 2.94 eV, but with an ε₂ of 4.7 that is too damped to count as a plasmon. With such a loss a zero counts only if its width is under a fifth of its energy, and this one's width is 1.02 eV. The lowest zero that is sharp, or has little loss, is the plasmon at 11.09 eV.", "Up to 8 eV, the mean ε₂ of the transitions between bands has local peaks of 7.5 at 4.2 eV and 6.2 at 5.8 eV. For light polarised across c, the ε₂ of the transitions between bands is already over 1 at 0.3 eV, the lowest energy that is looked at, so no onset is given. A clear window, in which it stays under 1 just above the plasmon, is looked for only where the plasmon lies under 5 eV.", "At 633 nm, by axis, ε is −6.5 + 8.8i across c and 4.8 + 11i along c. Depending on the polarisation, it reflects 60% across c and 39% along c, a contrast of 21 points.", "Between 0.5 and 5 eV, a small sphere of it in water absorbs with its most prominent peak at 2.73 eV, where its cross-section for each volume is 45 μm² per μm³ and ε is −1.8 + 4.9i for the polarisation that absorbs most. By 5 eV that cross-section has risen further, to 75. The sphere's plasmon needs ε₁ near −3.5 and a small ε₂.", "From 1.02 eV to 1.11 eV the crystal is hyperbolic: ε₁ is negative for one polarisation and positive for another, and in both larger in size than ε₂. The loss matters least at 1.08 eV, where ε is −26 + 24i across c and 11 + 11i along c. Its lower end is set by the positive ε₁, and just beyond it ε is 10 + 10i along c. Its upper end is set by the positive ε₁, and just beyond it ε is 12 + 12i along c."]}, "run_times": {"this_property": ["r²SCAN single point with independent-particle optics (8 atoms, 484 k-points, 120 bands, k·p interpolation between the k-points): 2.6 min on 4 vCPUs (Intel Xeon)."]}}